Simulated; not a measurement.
{"formula": "Li7Co3Mn2O12", "space_group": "C2/m", "property": "effective masses", "method": {"name": "r²SCAN+U without spin–orbit coupling or phonons, as the bare bands' conductivity masses, averaged over each edge's carriers at 300 K", "program": "The DFT code and BoltzTraP2 26.3.1"}, "notes": ["A carrier's mass is the harmonic mean over directions.", "The distance to the next band is the least at one k-point, among the states within 0.1 eV of the edge.", "A density-of-states mass is that of one band with both spins which would hold as many carriers.", "The moments are held in their order, which a real crystal may have lost at 300 K. Another order, even of nearly the same energy, can halve or double a heavy mass.", "These masses can depend strongly on the U, and with the same U two codes differed by a quarter in one of our tests. Real carriers in such a crystal may hop as small polarons, which are left out.", "Coordinates of k are in the reciprocal axes of the conventional cell.", "The remaining notes are on the crystal's structure and ground state.", "In our tests on oxides, the gap in r²SCAN with a U missed measured ones by 0.5 eV on average, and was about as often too wide as too narrow.", "r²SCAN+U can choose the wrong magnetic order, or give one to a crystal that really has none."], "caution": "Some of these results are doubtful; see the notes after them.", "structure": {"cell": {"a": 4.886, "b": 8.463, "c": 9.52, "beta": 99.85}, "sites": [["Li", "2a", 0, 0, 0], ["Li", "4i", 0.2439, 0, 0.7483], ["Li", "8j", 0.2478, 0.1639, 0.2516], ["Co", "2d", 0, 0.5, 0.5], ["Co", "4h", 0, 0.1669, 0.5], ["Mn", "4g", 0, 0.3333, 0], ["O", "4i", 0.1303, 0, 0.3905], ["O", "4i", 0.3941, 0, 0.1135], ["O", "8j", 0.1306, 0.3333, 0.3918], ["O", "8j", 0.1403, 0.1781, 0.8865]], "relaxed_in": "r²SCAN+U (U = 2.3 eV on Co and 1.7 eV on Mn)", "starting_structure": "a calculated one from the Materials Project"}, "values": {"electron_mass_mₑ": 6.6, "electron_masses_by_direction_mₑ": {"at 3° from a": 5.1, "along b": 5.2, "at 3° from the normal to the ab plane": 16}, "electron_density_of_states_mass_mₑ": 5.3, "effective_density_of_conduction_states_at_300_K_per_cm3": 3e+20, "conduction_bottom_at": "near k = (0.66, 0, −0.24)", "distance_to_the_next_conduction_band_of_its_spin_eV": 0.06, "distance_to_the_conduction_bottom_of_the_other_spin_eV": 0.45, "hole_mass_mₑ": 4.9, "hole_masses_by_direction_mₑ": {"along a": 3.8, "along b": 3.8, "normal to the ab plane": 12}, "hole_density_of_states_mass_mₑ": 15, "effective_density_of_valence_states_at_300_K_per_cm3": 1.4e+21, "valence_top_at": "near k = (0.31, 0, 0.36)", "distance_to_the_next_valence_band_of_its_spin_eV": 0.12, "distance_to_the_valence_top_of_the_other_spin_eV": 0.0}, "ground_state": {"method": "r²SCAN+U", "program": "dft", "energy_above_hull_meV_per_atom": 1, "magnetic_order": "ferromagnetic", "kind_of_order_is_decided_in_this_method": false}, "notes_on_the_results": {"notes": ["The valence band comes within 0.02 eV of its top at a point near k = (0.15, 0.48, −0.51) too.", "The remaining notes are on the crystal's structure and ground state.", "The magnetic order is undecided, since the lowest states are too close to rank with confidence."], "on_the_method": {"known_error": "We have no test on magnets or on bands as narrow as its electrons' and holes', whose masses depend strongly on the functional and the U, and whose real carriers often hop as small polarons."}}, "run_times": {"this_property": ["r²SCAN+U single point with band energies, 6 runs (24 atoms, 256 k-points, spin-polarised): from 24 s (bands at 2 k-points) to 97 s (bands at 320 k-points) on 16 vCPUs (Intel Xeon), summing to 6.0 min.", "BoltzTraP2, band interpolation and Boltzmann transport (24 atoms, 14 bands, 523 irreducible k-points): 10 s on 4 vCPUs (AMD EPYC).", "Together these used 96 vCPU-minutes."]}}